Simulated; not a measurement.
{"formula": "ScHfB4", "space_group": "Immm", "property": "electric field gradients and quadrupole couplings", "method": {"name": "r²SCAN", "program": "dft", "known_error": "In our tests on 74 crystals, 83 quadrupole couplings of various elements lay typically 10% from the measured ones, and within 25% four times in five, though small ones can be far off."}, "notes": ["The gradients are for atoms at rest. Vzz is the tensor's principal value of largest size. A coupling is the size of eQVzz/h, for the isotope's tabulated quadrupole moment Q (Stone, IAEA, INDC(NDS)-0833, 2021).", "Spin–orbit coupling is left out, which can move the gradients at and beside Hf. In our tests it moved some heavy elements' by next to nothing, and Bi's in Bi₂Se₃ by over half."], "caution": "Some of these results are doubtful; see the notes after them.", "structure": {"cell": {"a": 3.137, "b": 5.438, "c": 6.99}, "sites": [["Sc", "2a", 0, 0, 0], ["Hf", "2c", 0.5, 0.5, 0], ["B", "8l", 0, 0.3334, 0.2505]], "relaxed_in": "r²SCAN", "starting_structure": "a calculated one from the Open Quantum Materials Database"}, "values": {"sites": {"Sc": {"Vzz_1e21_V_per_m2": 1.6, "asymmetry": 0.12, "isotope": "45Sc", "quadrupole_coupling_size_MHz": 8.53, "highest_NQR_line_MHz": 1.83}, "Hf": {"Vzz_1e21_V_per_m2": 8.66, "asymmetry": 0.27, "isotope": "177Hf", "quadrupole_coupling_size_MHz": 706, "highest_NQR_line_MHz": 150}, "B": {"Vzz_1e21_V_per_m2": 0.3, "asymmetry": 0.01, "Vzz_axis": "along c", "isotope": "11B", "quadrupole_coupling_size_MHz": 0.294, "highest_NQR_line_MHz": 0.147}}}, "ground_state": {"method": "r²SCAN", "program": "dft", "energy_above_hull_meV_per_atom": 0, "magnetic_order": "none"}, "notes_on_the_results": {"notes": ["Among the atoms of B, Vzz lies along 2 different directions.", "By Löwdin's projections, B's p orbital along the axis of Vzz holds 0.92 electrons, and the two across it 0.86 each on average. These counts move charge from anions to cations, so they compare only between sites with like neighbours, and to about 0.03 electron. In our tests an imbalance of under 0.2 electron followed the gradient poorly.", "At Sc and Hf, a coarser mesh of k-points may change the gradient by up to a quarter, or by 0.04 × 10²¹ V/m² where it is small."]}, "run_times": {"this_property": ["r²SCAN single point with electric field gradients (6 atoms, 6,912 k-points): 10 s on 16 vCPUs (AMD EPYC).", "r²SCAN single point with electric field gradients (6 atoms, 3,200 k-points): 19 s on 4 vCPUs (AMD EPYC).", "r²SCAN single point (6 atoms, 1,536 k-points): 13 s on 4 vCPUs (AMD EPYC).", "Together these used 4.8 vCPU-minutes."]}}